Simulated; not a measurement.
{"formula": "TlTaO3", "space_group": "P-31c", "property": "Bader charges", "method": {"name": "r²SCAN+rVV10, with Bader's analysis of the density", "program": "our DFT code", "known_error": "In our tests on over 100 crystals, our DFT code's and VASP's mean charges of an element differed by 0.01 e in the median, and by about 0.3 e at most, in perchlorates, where our DFT code's match a calculation with all the electrons."}, "notes": ["A Bader charge is not an oxidation state: in a salt it's usually smaller, and in an alloy it also counts how the atoms share the space.", "Our own script averages the atoms' charges, and gives any maximum of the density on a bond between two like atoms of a non-metal or metalloid to those atoms.", "The values leave out spin–orbit coupling.", "The remaining notes are on the crystal's structure and ground state.", "The gap in r²SCAN+rVV10 is typically 20 to 30% too narrow, by our tests.", "With spin–orbit coupling a gap in r²SCAN+rVV10 is usually too narrow, so it needn't be nearer the real one than the gap without."], "values": {"mean_charges_e": {"Tl": 0.79, "Ta": 3.0, "O": -1.26}, "mean_basin_volumes_Å3": {"Tl": 29.1, "Ta": 9.1, "O": 14.9}}, "structure": {"cell": {"a": 5.353, "c": 13.563}, "sites": [["Tl", "4f", "1/3", "2/3", 0.5596], ["Ta", "2a", 0, 0, 0.25], ["Ta", "2c", "1/3", "2/3", 0.25], ["O", "12i", 0.0596, 0.3334, 0.168]], "relaxed_in": "r²SCAN+rVV10", "starting_structure": "a calculated one from the Open Quantum Materials Database"}, "ground_state": {"method": "r²SCAN+rVV10", "program": "our DFT code", "energy_above_hull_meV_per_atom": 39, "magnetic_order": "none"}, "notes_on_the_results": {"notes": ["The remaining notes are on the crystal's structure and ground state.", "The crystal lies 39 meV per atom above another structure of this formula, one from the Materials Project in space group C2/c."]}, "run_times": {"this_property": ["Our DFT code, r²SCAN+rVV10 single point with Bader charges (20 atoms, 147 k-points): 10 s on 16 vCPUs (Intel Xeon)."]}}